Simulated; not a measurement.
{"formula": "Ce2TiWN6", "space_group": "P2_1/c", "property": "Bader charges", "method": {"name": "r²SCAN, with Bader's analysis of the density", "program": "our DFT code", "known_error": "In our tests on over 100 crystals, our DFT code's and VASP's mean charges of an element differed by 0.01 e in the median, and by about 0.3 e at most, in perchlorates, where our DFT code's match a calculation with all the electrons."}, "notes": ["A Bader charge is not an oxidation state: in a salt it's usually smaller, and in an alloy it also counts how the atoms share the space.", "Our own script averages the atoms' charges, and gives any maximum of the density on a bond between two like atoms of a non-metal or metalloid to those atoms.", "The values leave out spin–orbit coupling."], "caution": "The crystal's structure or ground state is in some doubt; see the notes after the results.", "structure": {"cell": {"a": 5.506, "b": 5.593, "c": 9.55, "beta": 125.15}, "sites": [["Ce", "4e", 0.2545, 0.0453, 0.7494], ["Ti", "2a", 0, 0, 0], ["W", "2d", 0.5, 0, 0.5], ["N", "4e", 0.1621, 0.0246, 0.2522], ["N", "4e", 0.2487, 0.6961, 0.046], ["N", "4e", 0.3503, 0.2009, 0.0475]], "relaxed_in": "r²SCAN", "starting_structure": "a calculated one from the Alexandria database"}, "values": {"mean_charges_e": {"Ce": 2.11, "Ti": 2.1, "W": 2.62, "N": -1.49}, "mean_basin_volumes_Å3": {"Ce": 15.7, "Ti": 7.2, "W": 9.3, "N": 12.1}}, "ground_state": {"method": "r²SCAN", "program": "our DFT code", "energy_above_hull_meV_per_atom": 36, "magnetic_order": "none"}, "notes_on_the_results": {"notes": ["The remaining notes are on the crystal's structure and ground state.", "In r²SCAN, a gap as narrow as this crystal's is often half the real one, or less."]}, "run_times": {"this_property": ["Our DFT code, r²SCAN single point with Bader charges (20 atoms, 150 k-points): 37 s on 16 vCPUs (Intel Xeon)."]}}